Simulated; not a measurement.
{"formula": "KNbS2", "space_group": "P6_3/mmc", "property": "point defect", "of": {"defect": "N on S's site"}, "method": {"name": "r²SCAN supercell at one k-point, searched from several starting structures in PBEsol, corrected for its size, and set against HSE06's band edges", "program": "VASP 6.6.1, with our DFT code for the band edges and the permittivity, and pydefect 0.10.1 for the correction", "known_error": "Twenty-four acceptors' levels were 0.26 eV from measured ones on average, and mostly too deep; formation energies were 0.5 eV off for Schottky and Frenkel pairs, nearly all in halides, and a like calculation of neutral oxygen vacancies was 0.8 eV off."}, "notes": ["Charges from +1 to −1 were calculated, in a supercell of 72 atoms whose images lie 10.4 Å apart. There, at one mean-value k-point, away from Γ, VASP relaxed eight defect structures with PBEsol, and then, with r²SCAN, the best at each charge that the defect held. A relaxation stops, often at its first step in the second functional, once it is predicted to gain under 4 meV more in the first or 8 meV in the second, and that gain is counted. One that runs out of steps may have up to 50 meV left. The size correction (after Kumagai and Oba) uses a static permittivity of 7.4 to 13.8 by axis.", "N₂ is taken as no richer than at 1000 K and 1 bar, and all else is at 0 K."], "caution": "Some of these results are doubtful; see the notes after them.", "structure": {"cell": {"a": 3.463, "c": 15.542}, "sites": [["K", "2a", 0, 0, 0], ["Nb", "2b", 0, 0, 0.25], ["S", "4f", "1/3", "2/3", 0.1512]], "relaxed_in": "r²SCAN", "starting_structure": "a calculated one from the Materials Project"}, "values": {"host_band_gap_eV": 1.29, "stable_charges": [0, -1], "transition_levels": [{"charges": "0/-1", "above_valence_band_eV": 0.09, "below_conduction_band_eV": 1.2, "kind": "probably a shallow acceptor"}], "formation_energy_with_fermi_level_at_valence_band_top_eV": {"0": 2.68, "-1": 2.77}, "formation_energy_with_fermi_level_in_mid_gap_eV": 2.13, "growth_for_these_energies": {"favours_the_defect": "most", "chemical_potentials_from_elements_at_0_K_eV": {"N": -2.64, "S": -2.26}, "in_equilibrium_with": ["solid K₃NbS₄ from the Materials Project", "solid Nb₂N from the Materials Project", "solid K₂Nb₃S₆ from the Materials Project"]}, "unpaired_electrons": {"0": 1, "-1": 0}}, "ground_state": {"method": "r²SCAN", "program": "our DFT code", "energy_above_hull_meV_per_atom": 0, "magnetic_order": "none"}, "notes_on_the_results": {"notes": ["Aligned by the mean electrostatic potential, HSE06's valence-band top lies 0.22 eV below r²SCAN's, and its conduction-band bottom 0.08 eV above r²SCAN's, whose gap is 0.98 eV with the supercell's settings. Unless it is said below, a deep level stays put while those edges move, so its depth changes by that edge's shift.", "At a charge of 0 the hole has a wide orbital made of the band's own states, so that hole's energy is counted from the valence-band top, and moves with it from r²SCAN to HSE06.", "At a charge of −1, it has 3 Nb at 2.17 Å and 1 S at 2.81 Å, where S had 3 Nb at 2.52 Å and 1 S at 3.07 Å, and lies 0.4 Å off the site. At a charge of 0, with one unpaired electron and 45% of the atoms' spin on two Nb, it has 3 Nb at 2.11 to 2.14 Å and 1 S at 2.76 Å, where S had 3 Nb at 2.52 Å and 1 S at 3.07 Å, and lies 0.4 Å off the site.", "With the Fermi level at the valence-band top, the formation energy is 2.98 eV at a charge of +1. By these runs that charge is never stable, and in a larger cell the defect may not keep it.", "The level (0/−1) is probably shallow, since nearly all of its depth is the correction for the cell's size. Only the nearest neighbours are listed, so longer bonds may be left out.", "Another form of this crystal is 5 meV per atom lower, so this one may be unstable to a distortion that this supercell can't hold.", "The remaining notes are on the crystal's structure and ground state.", "At its size, the gap in r²SCAN is typically 20 to 40% too narrow, by our tests, and can be under half the real one."]}, "run_times": {"this_property": ["Our DFT code, r²SCAN single point (8 atoms, 98 k-points): 5 s on 4 vCPUs (Intel Xeon).", "Our DFT code, HSE06 single point with band energies (8 atoms, 128 k-points, bands at 5 k-points): 59 s on 16 vCPUs (Intel Xeon).", "Our DFT code, r²SCAN single point with band energies (8 atoms, 162 k-points, bands at 4 k-points): 7 s on 4 vCPUs (Intel Xeon).", "Our DFT code, r²SCAN DFPT Γ-point phonons, permittivity and Born charges with their ground state (8 atoms, 162 k-points, further k-points of its own for the field's response): 16 s on 16 vCPUs (AMD EPYC).", "pydefect, finite-size charge corrections, 8 runs: 2 to 3 s each on 4 vCPUs, summing to 19 s.", "Its runs, timed or not, include those on the perfect crystal, and any on an element, but not those behind its hull of competing phases."]}}